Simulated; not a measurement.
{"formula": "Ca2Ir2GaAl", "space_group": "Ibam", "property": "relaxed structure and formation energy", "method": {"name": "r²SCAN", "program": "our DFT code", "known_error": "On alloys and other crystals with few anions or none in our tests, it missed measured formation enthalpies by 0.05 eV per atom and volumes by 1.5% on average. Its competing phases and elements may have used any of our builds. Put on one zero, their energies agreed within 0.13 meV per atom in nine of ten, but about one magnetic run in fifty ended in another state."}, "notes": ["A learned potential took the relaxation's first steps, and DFT finished it. No distortion of lower symmetry was looked for, except any that an order of spins or orbitals brings, so the crystal may be unstable against one.", "The values with spin–orbit coupling rest on a further run, with no atom moved. All the others leave it out. In our tests on six compounds, our DFT code and VASP differed by 0.01 eV per atom on average in the coupling's effect on the formation energy.", "The hull is built from a list of measured and predicted phases of these elements, in the same method. Most of those were relaxed by a learned potential and then loosely by DFT, which in a few left the potential's cell as it was.", "In our tests the cohesive energies of 22 transition metals missed by 0.4 eV per atom on average, and a compound carries its elements' errors in proportion.", "The states at the Fermi level are averaged over about 0.1 eV.", "The formation energy is relative to fcc Ca, fcc Ir, α-Ga and fcc Al.", "Our list of phases has no other structure of this formula, so none was compared."], "values": {"formation_energy_eV_per_atom": -0.676, "energy_above_hull_meV_per_atom": 63, "cohesive_energy_eV_per_atom": 4.82, "band_gap_eV": 0.0, "states_at_fermi_level_per_eV_per_atom": 0.4, "unenhanced_sommerfeld_coefficient_mJ_per_K2_per_mol_of_atoms": 0.95, "density_g_per_cm3": 7.66, "volume_Å3_per_atom": 20.27, "magnetic_order": "none", "formation_energy_with_spin_orbit_eV_per_atom": -0.651, "band_gap_with_spin_orbit_eV": 0.0, "states_at_fermi_level_with_spin_orbit_per_eV_per_atom": 0.42, "dimensions_of_bonding": 3, "is_polar": false, "nearest_neighbours_Å": {"Ir–Al": 2.49, "Ir–Ga": 2.53, "Ca–Ir": 3.11}, "neighbours": {"Ca": "5 Ir at 3.11 to 3.16 Å, 2 Ga at 3.20 Å, 2 Al at 3.22 Å and 4 Ca at 3.63 Å", "Ir": "2 Al at 2.49 Å, 2 Ga at 2.53 Å and 5 Ca at 3.11 to 3.16 Å", "Ga": "4 Ir at 2.53 Å, 2 Al at 2.95 Å, 2 Ga at 2.95 Å and 4 Ca at 3.20 Å [distorted cuboctahedron]", "Al": "4 Ir at 2.49 Å, 2 Ga at 2.95 Å, 2 Al at 2.95 Å and 4 Ca at 3.22 Å [distorted cuboctahedron]"}, "lowest_mixture_of_other_formulas": [{"formula": "Ca3Ir2Ga2", "space_group": "Pbcm", "share_of_atoms": 0.583, "formation_energy_eV_per_atom": -0.649, "structure_is_from": "Alexandria"}, {"formula": "CaIrAl", "space_group": "P4/nmm", "share_of_atoms": 0.25, "formation_energy_eV_per_atom": -0.751, "structure_is_from": "our own calculations"}, {"formula": "IrAl", "space_group": "Pm-3m", "share_of_atoms": 0.167, "formation_energy_eV_per_atom": -1.037, "structure_is_from": "the Materials Project"}], "energy_above_that_mixture_meV_per_atom": 63}, "structure": {"cell": {"a": 5.893, "b": 13.974, "c": 5.908}, "sites": [["Ca", "8j", 0.2461, 0.1743, 0], ["Ir", "8j", 0.2437, 0.4002, 0], ["Ga", "4a", 0, 0, 0.25], ["Al", "4b", 0.5, 0, 0.25]], "relaxed_in": "r²SCAN", "before_relaxation": {"source": "a calculated one from the Alexandria database", "space_group": "Ibam", "cell": {"a": 5.958, "b": 13.978, "c": 5.964}, "sites": [["Ca", "8j", 0.2467, 0.1745, 0], ["Ir", "8j", 0.2434, 0.3993, 0], ["Ga", "4a", 0, 0, 0.25], ["Al", "4b", 0.5, 0, 0.25]]}}, "notes_on_the_results": {"notes": ["No lower state came from starting with parallel spins."]}, "run_times": {"relaxation_and_ground_state": ["The learned potential PET-MAD, first guess at the structure, which DFT may not use (12 atoms): 17 s on 4 vCPUs (AMD EPYC).", "Our DFT code, r²SCAN single point, 4 runs (12 atoms): from 13 s (144 k-points, light settings) to 20 s (144 k-points, spin-polarised, light settings) on 4 vCPUs (AMD EPYC), summing to 63 s.", "Our DFT code, r²SCAN single point (12 atoms, 432 k-points): 11 s on 16 vCPUs (AMD EPYC).", "Our DFT code, r²SCAN relaxation, 2 runs (12 atoms): 15 s (160 k-points, 6 steps) and 19 s (432 k-points, 4 steps) on 16 vCPUs (AMD EPYC).", "Our DFT code, r²SCAN single point with band energies (12 atoms, 200 k-points, bands at 169 k-points): 26 s on 16 vCPUs (AMD EPYC).", "Our DFT code, r²SCAN single point with density of states (12 atoms, 75 k-points, 600-point k-mesh for the density of states): 14 s on 16 vCPUs (AMD EPYC).", "Our DFT code, r²SCAN+SOC single point with density of states (12 atoms, 75 k-points, 600-point k-mesh for the density of states): 28 s on 16 vCPUs (AMD EPYC).", "Together these used 35 vCPU-minutes."]}}